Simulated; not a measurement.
{"fragment": "HCOOH", "formula": "CH2O2", "covered_by": "hfac*, 2 in the cell, or 1.3 a nm²", "abbreviations": {"hfac": "hexafluoroacetylacetonate, C5HO2F6"}, "face": "Ru(0001)", "about": "Part of a network of reactions for the thermal atomic layer deposition of Ru on itself. The slab was cut from the crystal at rev-vdW-DF2's lattice (a = 2.711, c = 4.276 Å), and is 6.4 Å thick, with its lowest 50% of atoms held. In rev-vdW-DF2's tests of this slab with Cl, CO and an adatom, a finer k-mesh than the energies' moved an energy of adsorption by up to 0.01 eV (0.5%), a wider cell (where the site was the same) by 0.01 eV (0.6%), and more held layers by 0.07 eV (3.3%), where the percentages are of those energies' mean size.", "method": "Plane-wave PAW DFT in our DFT code. rev-vdW-DF2 made the structures and vibrations, from starts that learned potentials proposed, and r²SCAN+rVV10, optB88-vdW and RPBE are single points on those structures. optB88-vdW is close kin to rev-vdW-DF2, so their agreement shows little. RPBE has no dispersion, so it binds large fragments too weakly, to the slab and to each other. A star marks what is adsorbed. Energies are electronic, with no zero-point energy unless they say so. PET-MAD ran with D3 dispersion. The slab is Ru100, with its lowest 50 atoms held, in a cell of 1.59 nm² by 25 Å, with a dipole correction. Its k-mesh is 2×2 shifted for structures and 3×3 shifted for energies, which are extrapolated from a Gaussian smearing of 0.2 eV. Each energy had a search for lower electronic states. rev-vdW-DF2's also tested for a magnet, and the other methods have spin only where it found one. In a bond or a structure the slab's atoms are marked (s) and the layer's (l), and z is from the slab's highest atom under the layer alone. Atoms count as bonded within 1.22 times the sum of their covalent radii plus 0.1 Å, and hollows of different stacking aren't told apart. Wavenumbers are with the slab held still, so by the reduced mass the stretch of a bond to one of its atoms is too low, by up to about half where that atom is much the lighter. The layer is held still too, so the stretch of a heavy atom's bond to one of its light atoms can be several times too low. The layer's copies are spectators, and whatever the equation names is added to them. Every structure has that same count, which stay whole on the slab but are arranged anew, and its energy is taken against the layer alone, as its own search arranged it, which needn't be the lowest way. What is added can squeeze the spectators into the rest of a small cell, which can cost more than on a wide face at this coverage. Only a metal atom that is added, bare or in a complex, may bond to spectators, and not if one of its ligands is their like. Any other bond to one counts as another species, and so as another step. Whether such a layer would form, or last at a process's temperature, isn't tested here.", "the_layer_alone_in_rev-vdW-DF2": {"copies_by_their_bonds": {"C to 1 Ru (×2); C to 2 Ru; O to 2 Ru (×2)": 2}}, "known_errors": ["Against 9 binding energies of H, O and small molecules on Ru, Rh and Ir, derived from measurements, the mean absolute error was 0.33 eV (29% of the mean size) in rev-vdW-DF2, 0.49 (43%) in r²SCAN+rVV10, 0.33 (29%) in optB88-vdW and 0.29 (25%) in RPBE. In rev-vdW-DF2, all of them were too strong. RPBE's error is mostly that of NH₃ and two alkanes, which it binds too weakly or not at all. In rev-vdW-DF2, 7 differences between them of over 0.2 eV (0.61 on average) were 25% off, and 100% had the right sign. So rev-vdW-DF2 missed our pass mark (0.2 eV and 25%, with differences under 50% off and 85% right in sign). Trends between faces are barely tested. No measured case had a halogen, a precursor or a large ligand, or was on Mo or a compound.", "That check is of clean faces. Among spectators only two values were checked, water's binding among O on Ru and CO's barrier to burning among O on Rh (with 0.44 of a layer, against the measured 0.5), and the mean absolute error was 0.18 eV (20% of the mean size) in rev-vdW-DF2, 0.33 (37%) in r²SCAN+rVV10, 0.18 (21%) in optB88-vdW and 0.27 (30%) in RPBE. These are too few for a pass.", "A lower arrangement may exist. A fragment that is no step's reactant has seldom had such a start.", "Of 161 random states and tops on covered faces, a search twice as long from another seed found one lower by over 0.1 eV for 29 (18%), by 1.12 eV at most, and only a higher one for 25. It found one for 1 of the 2 that had none.", "In 14 random cases with no spin in the narrower cells, VASP's r²SCAN+rVV10 gave the saddles' heights over their two ends within 0.008 eV of this program's on average (1.0% of their mean size), and 0.04 eV at worst."], "search": "The learned potential PET-MAD relaxed 73 starts, and then 32 changes to the lowest. Some were set aside, as it broke up (5 starts). Another learned potential relaxed the lowest again. DFT relaxed 4 of the proposed structures.", "reaction": "HCOOH(g) → HCOOH*", "its_energy_eV": {"covered": {"rev-vdW-DF2": -1.14, "r²SCAN+rVV10": -1.34, "optB88-vdW": -1.22, "RPBE": -0.29, "range": "1.05 eV, 105% of their mean size (0.20 eV without RPBE)", "signs": "agree"}, "clean": {"rev-vdW-DF2": -0.84, "r²SCAN+rVV10": -1.02, "optB88-vdW": -0.86, "RPBE": -0.19}}, "rise_from_the_clean_face_eV": {"rev-vdW-DF2": -0.3, "r²SCAN+rVV10": -0.32, "optB88-vdW": -0.36, "RPBE": -0.1, "range": "0.26 eV, 96% of their mean size (0.06 eV without RPBE)", "signs": "agree"}, "in_rev-vdW-DF2": {"bonded": "O to 1 Ru", "bonded_on_the_clean_face": "O to 1 Ru", "bonds_to_the_slab_Å": {"O1–Ru(s)": [2.17]}, "own_bonds_Å": {"O1–C2": 1.25, "C2–H3": 1.1, "C2–O4": 1.29, "O4–H5": 1.03}, "bader_charge_e": 0.05, "bader_charges_e": {"O1": -1.16, "C2": 1.59, "H3": 0.11, "O4": -1.12, "H5": 0.63}, "work_function_eV": {"the_layer_alone": 5.59, "with_it": 5.33}, "wavenumbers_cm-1": "44 99 141 198 234 266 677 940 1021 1254 1351 1429 1570 2621 3010", "to_the_nearest_spectators_Å": ["H5–O(l) 1.54", "C2–O(l) 2.83"], "structure_Å": "O1 0.00 0.00 1.96; C2 -0.44 0.24 3.10; H3 -0.41 -0.55 3.87; O4 -0.93 1.36 3.52; H5 -0.84 2.09 2.81; Ru(s) -0.39 0.50 -0.11; O(l) -0.57 3.13 1.70; O(l) -2.65 -0.75 1.64"}, "notes": ["Some of the clean face's values are from a cell of another width."], "doubts": ["Some of these results are doubtful; see the notes after them."], "notes_on_the_results": {"doubts": ["In rev-vdW-DF2 1 of 4 starts of HCOOH* didn't stay as they were. The lowest of those became HCOO* + H*, 0.42 eV below the given state, which may be short-lived."]}, "run_times": ["a search for a fragment's layers with the learned potential PET-MAD (212 atoms): 6,185 s on 16 vCPUs (AMD EPYC).", "anneals by molecular dynamics, and relaxations with a learned potential, and not DFT (128 atoms): 89 s on one shared H100.", "relaxations with a learned potential, and not DFT, 2 runs (128 to 133 atoms): 2 s each on one shared H100.", "rev-vdW-DF2 relaxation of a slab in our DFT code, 8 runs (128 to 133 atoms): 179 to 490 s each on 16 vCPUs (AMD EPYC, Intel Xeon).", "a run of our DFT code that needed more memory (128 atoms): 363 s on 16 vCPUs (AMD EPYC).", "rev-vdW-DF2 single point on a slab in our DFT code, with a search for lower electronic states (128 atoms): 447 s on 32 vCPUs (AMD EPYC).", "a search for a fragment's poses with the learned potential PET-MAD (105 atoms): 618 s on 16 vCPUs (AMD EPYC).", "a search for a fragment's poses among spectators with the learned potential PET-MAD (133 atoms): 617 s on 16 vCPUs (AMD EPYC).", "rev-vdW-DF2 single point on a slab in our DFT code, with a search for lower electronic states, 3 runs (128 to 133 atoms): 69 to 1,373 s each on 16 vCPUs (AMD EPYC, Intel Xeon).", "r²SCAN+rVV10 single point on a slab in our DFT code, with a search for lower electronic states, 2 runs (128 to 133 atoms): 380 to 574 s each on 16 vCPUs (AMD EPYC, Intel Xeon).", "optB88-vdW single point on a slab in our DFT code, with a search for lower electronic states, 2 runs (128 to 133 atoms): 141 to 192 s each on 16 vCPUs (AMD EPYC, Intel Xeon).", "RPBE single point on a slab in our DFT code, with a search for lower electronic states, 2 runs (128 to 133 atoms): 119 to 176 s each on 16 vCPUs (AMD EPYC, Intel Xeon).", "rev-vdW-DF2 force constants of an adsorbate by finite differences in our DFT code (133 atoms): 1,088 s on 16 vCPUs (AMD EPYC)."]}